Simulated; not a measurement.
{"conductor": "RuAl (CsCl type)", "boundary": "Σ3 (112)[1-10] symmetric tilt boundary", "disorientation_deg": 60.0, "guest": "Ti in place of Al", "series": ["The resistance that guests add to the Σ3 (112)[1-10] symmetric tilt boundary of RuAl (CsCl type)", "The resistance that Ti adds to conductors' grain boundaries"], "method": "Landauer transmission at zero bias between two semi-infinite perfect crystals, from plane-wave PAW DFT in our DFT code, in r²SCAN, PBEsol and LAK (the meta-GGA of Lebeda, Aschebrock and Kümmel), all on one structure. The junction's potential comes from a slab of 78 atoms, with about 15 Å or more of each crystal, k-points that span 38 Å or more, a Gaussian smearing of 0.1 eV and no search for lower electronic states. Each crystal's potential comes from a bulk run of its own. The plane waves fade out smoothly around 450 eV in r²SCAN, 360 eV in PBEsol and 570 eV in LAK. The conductance per area, G, is averaged over the electrons' energies at 300 K, with the atoms at rest, and is summed over 793 inequivalent k-points in r²SCAN, which the program refined. With G₁ and G₂ the perfect crystals' ballistic conductances, the specific resistance is 1/G − (1/G₁ + 1/G₂)/2, a formula that takes the arriving electrons' directions to be randomised. 1 fΩ m² is 10⁻¹⁵ Ω m². Those sizes and methods are of the cell with 4.59 guests per nm². The clean boundary has the same cutoffs, in its own repeat.", "structure_found_by": "The clean boundary is flat, ordered and at 0 K. 1,492 trials on interatomic potentials, ranked by the learned potential PET-MAD, proposed its forms, at the crystal's own composition. r²SCAN relaxed the best in a periodic bicrystal, whose boundaries are about 14 Å apart, and this is the lowest that ended soundly, or the simplest that ties with it. It was then set between two perfect crystals at r²SCAN's lattice, which were held at the offset of that bicrystal's grains, and r²SCAN relaxed the 18 Å between them again, in a slab with about 7 Å or more of each. At 1.15 guests per nm², a learned potential proposed the guest's sites, r²SCAN relaxed 3 of them, and the lowest sound one was taken. Each denser cell starts from that site in a smaller repeat, with no new search, so it needn't be the lowest form at its coverage, and whether it would form wasn't calculated. Every cell was relaxed as a bicrystal with guests at one of its two boundaries, whose grains could part and slide, and then between perfect crystals as the clean one was. The guests are an ordered array, and not a random one. The dilute guest had no moment over 0.1 μB, so no cell has spin.", "tests": "On 15 ordered grain boundaries in 11 conductors, 25 Å of each crystal in the slab changed the resistance by at most 0.5%. Relaxing a region about 10 Å thicker around each of those boundaries changed its resistance by at most 2%. As a second code, SIESTA with TBtrans repeated 200 of our smaller ordered boundaries in PBEsol, on the same structures and by the same formula. Of those, 95 had a guest, and 183 were drawn at random. It gave no result on 2 more. Our DFT code's whole resistance differed from SIESTA's by a median 1.3%, and by at most 20%. In seven null tests, in which the guest was the host's own atom in a shaken supercell, the resistance came within 1.5% of the clean boundary's, and our margin for a real change is twice that. Without the refined run, what the guests add in the main method moved by a median 0.2% of the clean boundary's resistance, and by at most 3%, in 51 cells of 19 cases. A null test at copper's coherent twin was then 3.6% off, so without that run the margin is 7% at a boundary that reflects under a tenth.", "lab_check": "We found no usable measurement of what a known amount of an impurity adds to a boundary's resistance. On elemental metals' clean boundaries this method missed its lab check, as in earlier studies, since real polycrystals resisted up to several times as much.", "the_dilute_site": {"about": "In r²SCAN, PBEsol and RPBE, on r²SCAN's structures, scaled to each method's lattice, at a fixed length and at 0 K. A negative energy favours the boundary over the guest's lowest such site in the bulk. In 20 tests, twice the area moved such an energy by about 0.04 eV on average (3 to 6% of the mean size), and by 0.2 eV at most. The lab check above isn't of these energies.", "sort": "in place of Al", "distance_from_the_boundary's_plane_A": 0.0, "segregation_energy_eV": {"r²SCAN": -0.1, "PBEsol": -0.13, "RPBE": -0.1}}, "by_coverage": [{"guests_per_nm2": 1.15, "guests'_spacing_along_their_rows_and_between_those_A": [9.9, 8.8], "doubts": ["Some of these results are doubtful; see the notes after them."], "results": {"r²SCAN": {"specific_resistance_fOhm_m2": 0.67, "conductance_per_fOhm_m2": 0.7121, "perfect_crystal's_ballistic_conductance_per_fOhm_m2": 1.36, "percent_of_channels_reflected": 47.7, "program's_estimate_of_the_k_sum's_error_in_the_conductance_percent": 0.8}, "PBEsol": {"specific_resistance_fOhm_m2": 0.64, "conductance_per_fOhm_m2": 0.7286, "perfect_crystal's_ballistic_conductance_per_fOhm_m2": 1.37, "percent_of_channels_reflected": 46.7, "program's_estimate_of_the_k_sum's_error_in_the_conductance_percent": 0.8}, "LAK": {"specific_resistance_fOhm_m2": 0.707, "conductance_per_fOhm_m2": 0.6941, "perfect_crystal's_ballistic_conductance_per_fOhm_m2": 1.36, "percent_of_channels_reflected": 49.1, "program's_estimate_of_the_k_sum's_error_in_the_conductance_percent": 0.8}}, "clean_boundary's_specific_resistance_fOhm_m2": {"r²SCAN": 0.655, "PBEsol": 0.622, "LAK": 0.697}, "added_resistance_fOhm_m2": {"r²SCAN": 0.015, "PBEsol": 0.018, "LAK": 0.01}, "added_as_percent_of_the_clean": {"r²SCAN": 2, "PBEsol": 3, "LAK": 1}, "agreement": "The change is within our margin of 3% in every method.", "in_r²SCAN": {"guest's_neighbours_within_1.25_times_its_shortest_bonds_A": {"Ru": [2.56, 2.58, 2.62, 2.62, 2.65, 2.65, 2.65, 2.65], "Al": [3.0, 3.0, 3.01, 3.01, 3.08, 3.08]}, "widening_over_the_clean_boundary_A": 0.02, "grains'_slide_from_the_start_A": 0.0, "largest_change_in_a_distance_under_3.5_A_from_the_start_A": 0.01, "guest's_Bader_charge_e": 1.47}, "notes_on_the_results": {"doubts": ["In r²SCAN and PBEsol and LAK this cell or the clean one lacks the second, refined self-consistent run, so their difference is less sure."]}}, {"guests_per_nm2": 2.29, "guests'_spacing_along_their_rows_and_between_those_A": [6.7, 6.5], "doubts": ["Some of these results are doubtful; see the notes after them."], "results": {"r²SCAN": {"specific_resistance_fOhm_m2": 0.674, "conductance_per_fOhm_m2": 0.7114, "perfect_crystal's_ballistic_conductance_per_fOhm_m2": 1.37, "percent_of_channels_reflected": 48.0, "program's_estimate_of_the_k_sum's_error_in_the_conductance_percent": 0.7}, "PBEsol": {"specific_resistance_fOhm_m2": 0.648, "conductance_per_fOhm_m2": 0.7251, "perfect_crystal's_ballistic_conductance_per_fOhm_m2": 1.37, "percent_of_channels_reflected": 47.0, "program's_estimate_of_the_k_sum's_error_in_the_conductance_percent": 0.7}, "LAK": {"specific_resistance_fOhm_m2": 0.71, "conductance_per_fOhm_m2": 0.6933, "perfect_crystal's_ballistic_conductance_per_fOhm_m2": 1.36, "percent_of_channels_reflected": 49.2, "program's_estimate_of_the_k_sum's_error_in_the_conductance_percent": 0.7}}, "clean_boundary's_specific_resistance_fOhm_m2": {"r²SCAN": 0.655, "PBEsol": 0.622, "LAK": 0.697}, "added_resistance_fOhm_m2": {"r²SCAN": 0.019, "PBEsol": 0.026, "LAK": 0.013}, "added_as_percent_of_the_clean": {"r²SCAN": 3, "PBEsol": 4, "LAK": 2}, "agreement": "The change is within our margin of 3% in some of the methods.", "in_r²SCAN": {"guest's_neighbours_within_1.25_times_its_shortest_bonds_A": {"Ru": [2.56, 2.59, 2.63, 2.63, 2.65, 2.65, 2.65, 2.65], "Al": [3.0, 3.0, 3.0, 3.0, 3.09, 3.09]}, "widening_over_the_clean_boundary_A": 0.03, "grains'_slide_from_the_start_A": 0.0, "largest_change_in_a_distance_under_3.5_A_from_the_start_A": 0.07, "guest's_Bader_charge_e": 1.47}, "notes_on_the_results": {"doubts": ["In r²SCAN and PBEsol and LAK this cell or the clean one lacks the second, refined self-consistent run, so their difference is less sure."]}}, {"guests_per_nm2": 4.59, "guests'_spacing_along_their_rows_and_between_those_A": [4.2, 5.2], "doubts": ["Some of these results are doubtful; see the notes after them."], "results": {"r²SCAN": {"specific_resistance_fOhm_m2": 0.732, "conductance_per_fOhm_m2": 0.6829, "perfect_crystal's_ballistic_conductance_per_fOhm_m2": 1.37, "percent_of_channels_reflected": 50.0, "program's_estimate_of_the_k_sum's_error_in_the_conductance_percent": 0.6}, "PBEsol": {"specific_resistance_fOhm_m2": 0.717, "conductance_per_fOhm_m2": 0.6903, "perfect_crystal's_ballistic_conductance_per_fOhm_m2": 1.37, "percent_of_channels_reflected": 49.5, "program's_estimate_of_the_k_sum's_error_in_the_conductance_percent": 0.7}, "LAK": {"specific_resistance_fOhm_m2": 0.753, "conductance_per_fOhm_m2": 0.6727, "perfect_crystal's_ballistic_conductance_per_fOhm_m2": 1.36, "percent_of_channels_reflected": 50.6, "program's_estimate_of_the_k_sum's_error_in_the_conductance_percent": 0.7}}, "clean_boundary's_specific_resistance_fOhm_m2": {"r²SCAN": 0.655, "PBEsol": 0.622, "LAK": 0.697}, "added_resistance_fOhm_m2": {"r²SCAN": 0.077, "PBEsol": 0.095, "LAK": 0.056}, "added_as_percent_of_the_clean": {"r²SCAN": 12, "PBEsol": 15, "LAK": 8}, "agreement": "All 3 methods with a value have it raise the resistance, by 8% to 15%.", "in_r²SCAN": {"guest's_neighbours_within_1.25_times_its_shortest_bonds_A": {"Ru": [2.55, 2.61, 2.63, 2.63, 2.65, 2.65, 2.65, 2.65], "Al": [3.01, 3.01, 3.01, 3.01, 3.09, 3.09]}, "widening_over_the_clean_boundary_A": 0.06, "grains'_slide_from_the_start_A": 0.01, "largest_change_in_a_distance_under_3.5_A_from_the_start_A": 0.06, "guest's_Bader_charge_e": 1.47}, "notes_on_the_results": {"doubts": ["In r²SCAN and PBEsol and LAK this cell or the clean one lacks the second, refined self-consistent run, so their difference is less sure."]}}], "the_boundary": {"about": "In r²SCAN, for the clean boundary in the periodic bicrystal. A bond joins unlike atoms within 3.23 Å. An atom is disturbed if its neighbours lie, as a root mean square, over a tenth of the shortest bond from their places in either grain.", "lattice_constants_A": [2.983, 2.983, 2.983], "energy_J_m2": 0.633, "excess_volume_A3_per_A2": 0.14, "repeat's_area_A2": 21.8, "the_boundary's_plane_is": "a mirror", "disturbed_atoms_per_nm2": 27.5, "net_bonds_missing_per_nm2": 9.2, "shortest_distances_A": {"bicrystal": {"Al–Al": 2.72, "Al–Ru": 2.53, "Ru–Ru": 2.51}, "bulk": {"Al–Al": 2.98, "Al–Ru": 2.58, "Ru–Ru": 2.98}}}, "structure_at_4.59_guests_per_nm2": {"guest's_place_among_the_atoms_between_counted_from_0": 15, "repeat_in_the_plane_A": [[4.2186, 0.0, 0.0], [0.0, 5.1668, 0.0]], "lower_crystal": {"fills_the_heights_below_A": 4.33, "vectors_A": [[4.2186, 0.0, 0.0], [0.0, 5.1668, 0.0], [-2.1093, 1.7223, 1.2178]], "atoms_A": [["Ru", 3.164, 3.45, 3.722], ["Al", 3.164, 4.311, 6.157]]}, "atoms_between_A": [["Al", 1.054, 2.58, 4.936], ["Ru", 1.054, 0.0, 4.939], ["Al", 3.164, 4.307, 6.163], ["Ru", 3.164, 1.723, 6.156], ["Ru", 1.054, 3.432, 7.37], ["Al", 1.054, 0.85, 7.378], ["Al", 3.164, 2.575, 8.598], ["Ru", 3.164, -0.011, 8.599], ["Al", 1.054, 4.295, 9.798], ["Ru", 1.054, 1.717, 9.812], ["Al", 3.164, 0.873, 11.025], ["Ru", 3.164, 3.455, 11.058], ["Al", 1.054, 2.611, 12.202], ["Ru", 1.055, 0.046, 12.26], ["Ru", 3.164, 1.66, 13.561], ["Ti", 3.164, 4.272, 13.561], ["Ru", 1.055, 0.046, 14.862], ["Al", 1.054, 2.611, 14.92], ["Ru", 3.164, 3.455, 16.065], ["Al", 3.164, 0.873, 16.097], ["Ru", 1.054, 1.717, 17.31], ["Al", 1.054, 4.295, 17.324], ["Ru", 3.164, -0.011, 18.523], ["Al", 3.164, 2.575, 18.524], ["Al", 1.054, 0.85, 19.744], ["Ru", 1.054, 3.432, 19.752], ["Al", 3.164, 4.308, 20.96], ["Ru", 3.164, 1.723, 20.966], ["Al", 1.054, 2.58, 22.186], ["Ru", 1.054, 0.0, 22.184]], "upper_crystal": {"fills_the_heights_above_A": 22.792, "vectors_A": [[-4.2186, 0.0, 0.0], [0.0, -5.1668, 0.0], [2.1093, -1.7223, 1.2178]], "atoms_A": [["Ru", 3.164, 5.172, 18.529], ["Al", 3.164, 4.311, 20.965]]}}, "run_times": ["r²SCAN relaxation between two leads, in our DFT code (54 atoms): 11 s on one H200.", "r²SCAN relaxation of a bicrystal and its third vector, in our DFT code, 2 runs (88 to 176 atoms): 45 to 273 s each on 32 vCPUs (AMD EPYC, Intel Xeon).", "r²SCAN relaxation of a bicrystal and its third vector, in our DFT code, 2 runs (88 to 176 atoms): 8 to 10 s each on one H200.", "r²SCAN relaxation between two leads, in our DFT code, 3 runs (54 to 216 atoms): 63 to 149 s each on 32 vCPUs (AMD EPYC, Intel Xeon).", "r²SCAN transmission in our DFT code (312 atoms): 204 s on one H100.", "PBEsol transmission in our DFT code (312 atoms): 235 s on one H100.", "LAK transmission in our DFT code (312 atoms): 288 s on one H100.", "r²SCAN transmission in our DFT code, 3 runs (78 to 156 atoms): 172 to 3,740 s each on 32 vCPUs (AMD EPYC, Intel Xeon).", "PBEsol transmission in our DFT code, 3 runs (78 to 156 atoms): 307 to 2,612 s each on 32 vCPUs (AMD EPYC, Intel Xeon).", "LAK transmission in our DFT code, 3 runs (78 to 156 atoms): 343 to 4,749 s each on 32 vCPUs (Intel Xeon).", "r²SCAN relaxation of a bicrystal and its third vector, in our DFT code, 2 runs (44 atoms): 29 to 78 s each on 16 vCPUs (AMD EPYC)."]}